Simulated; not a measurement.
{"formula": "Sc2TeS2", "space_group": "Immm", "property": "self-trapping of a carrier as a small polaron", "of": {"carrier": "electron"}, "method": {"name": "r²SCAN+rVV10 supercell at one k-point, searched from several distortions in PBEsol, with the carrier's self-interaction avoided by taking its energy from an orbital of the distorted, neutral cell and its forces from a run with a twentieth of it", "program": "VASP 6.6.1, with our DFT code for the permittivities", "known_error": "In 34 cases in oxides and halides, of which only three were free holes, it agreed with measurement on whether a carrier traps itself."}, "notes": ["A starting distortion around a single atom was calculated for Sc, and for no other element.", "The values leave out spin–orbit coupling.", "The remaining notes are on the crystal's structure and ground state.", "Without spin–orbit coupling, a narrow gap in r²SCAN+rVV10 of a compound of Sb, Te, Hg or Tl can be too wide as well as too narrow."], "values": {"trapping_energy_eV": 0.0}, "structure": {"cell": {"a": 3.9, "b": 5.079, "c": 12.531}, "sites": [["Sc", "4i", 0, 0, 0.1707], ["Te", "2b", 0, 0.5, 0.5], ["S", "4j", 0.5, 0, 0.3044]], "relaxed_in": "r²SCAN+rVV10", "starting_structure": "a calculated one, made by putting other elements into a structure from the Materials Project or the Crystallography Open Database and relaxing it with the learned potential PET-OMat"}, "ground_state": {"method": "r²SCAN+rVV10", "program": "our DFT code", "energy_above_hull_meV_per_atom": 25, "magnetic_order": "none"}, "notes_on_the_results": {"notes": ["The supercell has 50 atoms, and its images lie 10.9 Å apart. In that cell, at one mean-value k-point, away from Γ, VASP relaxed two starting distortions with PBEsol, in which none bound the electron, and then the likeliest of them with r²SCAN+rVV10. In r²SCAN+rVV10, at that k-point, the undistorted cell's lowest empty orbital is 88% on Sc, 6% on S and 6% on Te, counting only what lies within spheres about the atoms, which would miss much of it if it is s-like.", "No self-trapped electron was found. From the likeliest starting structure it spread too far to count as localised in both functionals, even when the forces that it exerts on the atoms were artificially increased. So the trapping energy is given as 0. A large polaron, wider than the cell, isn't ruled out."]}, "run_times": {"this_property": ["Our DFT code, r²SCAN single point, 2 runs (5 atoms): 5 s (72 k-points) and 12 s (320 k-points) on 4 vCPUs (AMD EPYC).", "Our DFT code, r²SCAN single point with band energies, 3 runs (5 atoms, 72 k-points): from 7 s (bands at 12 k-points) to 46 s (bands at 109 k-points) on 4 vCPUs, summing to 61 s.", "Our DFT code, r²SCAN DFPT Γ-point phonons, permittivity and Born charges with their ground state (5 atoms, 144 k-points, 576-point k-mesh for the density and further k-points of its own for the field's response): 1.9 min on 4 vCPUs (Intel Xeon Platinum 8375C).", "pydefect, finite-size charge corrections: 3 s on 4 vCPUs (AMD EPYC)."]}}